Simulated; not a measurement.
{"formula": "Ba2FeUO6", "space_group": "Fm-3m", "property": "magnetic ground state among collinear orders", "method": {"name": "r²SCAN+U (U = 2.5 eV on Fe and 1 eV on uranium)", "program": "dft", "known_error": "On oxides and halides with a U in our tests, it told rightly whether a magnet has a net moment or is an antiferromagnet in 158 of 184, missed measured ordered moments by 0.3 μB on average, and gave an order to 10 of 11 that really have none."}, "notes": ["The moments are spins alone, and a site's is that within a sphere whose radius is about 0.4 of its atom's shortest bond.", "The values with spin–orbit coupling rest on a further run, with no atom moved and the spins started along c. All the others leave it out.", "The moments on uranium are the spins alone, without the orbital moment, which opposes the spin and is usually as large or larger. The real moments on uranium, and their order, may be quite different, or they may vanish.", "In our tests on oxides, the gap in r²SCAN with a U missed measured ones by 0.5 eV on average, and was about as often too wide as too narrow.", "With spin–orbit coupling a gap in r²SCAN+U is usually too narrow, so it needn't be nearer the real one than the gap without."], "caution": "Some of these results are doubtful; see the notes after them.", "values": {"magnetic_order": "ferromagnetic", "kind_of_order_is_decided_in_this_method": true, "net_moment_μB_per_formula_unit": 6.0, "magnetisation_T": 0.48, "site_moments_μB": {"Fe": 4.01, "U": 1.0, "O": 0.06}, "with_spin_orbit": {"sizes_of_spin_moments_μB": {"Fe": 4.01, "U": 0.94}, "net_spin_moment_μB_per_formula_unit": 5.94}, "without_it_on_the_same_k_points": {"sizes_of_spin_moments_μB": {"Fe": 4.01, "U": 1.0}, "net_spin_moment_μB_per_formula_unit": 6.0}, "list_of_orders": [{"order": "parallel spins", "energy_meV_per_magnetic_atom": 0}, {"order": "spins opposed in 1/4 of the Fe–U pairs at 4.19 Å", "energy_meV_per_magnetic_atom": 16.0}, {"order": "spins opposed in 1/3 of the Fe–U pairs at 4.19 Å", "energy_meV_per_magnetic_atom": 20}, {"order": "spins opposed in half of the Fe–U pairs at 4.19 Å", "energy_meV_per_magnetic_atom": 32}, {"order": "Fe opposed to U (spins opposed in all of the Fe–U pairs at 4.19 Å) (0.8 μB on U)", "energy_meV_per_magnetic_atom": 65}]}, "structure": {"cell": {"a": 8.382}, "sites": [["Ba", "8c", 0.25, 0.25, 0.25], ["Fe", "4a", 0, 0, 0], ["U", "4b", 0.5, 0.5, 0.5], ["O", "24e", 0.2438, 0, 0]], "relaxed_in": "r²SCAN+U (U = 2.5 eV on Fe and 1 eV on uranium)", "starting_structure": "a measured one from the Crystallography Open Database"}, "ground_state": {"method": "r²SCAN+U", "program": "dft", "energy_above_hull_meV_per_atom": 0}, "notes_on_the_results": {"notes": ["By their coarse meshes of k-points, the list's energies can be several meV off.", "The pairs that O bridges at over 140° are Fe–O–U at 4.19 Å (180°).", "This is the lowest state found from eight collinear starts. The list's distances and energies, per Fe or U atom, are from rougher runs with fewer k-points, on the structure relaxed from parallel spins. With the two compared states relaxed and with the full k-points, the best other state of short period lies 19.7 meV per Fe or U atom higher. An order that turns over less often, as with two layers up and two down, lies closer to parallel spins, at +16.0 meV per Fe or U atom in the rougher runs, but isn't counted as the best other state. The list leaves out further states, from +42 up.", "The electrons with a U may settle in several states, and this is the lowest that a search found in this cell."]}}